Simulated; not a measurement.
{"formula": "C19H19NS", "space_group": "P2_1", "property": "band gap", "method": {"name": "HSE06, without phonons or spin–orbit coupling, but for the values that name the coupling", "program": "dft", "known_error": ""}, "notes": ["Coordinates of k are in the reciprocal axes of the conventional cell."], "structure": {"cell": {"a": 4.692, "b": 10.472, "c": 15.675, "beta": 92.24}, "sites": [["C", "2a", 0.0039, 0, 0.3053], ["C", "2a", 0.014, 0.192, 0.0407], ["C", "2a", 0.0669, 0.0277, 0.1481], ["C", "2a", 0.1436, 0.9726, 0.3917], ["C", "2a", 0.1476, 0.145, 0.1149], ["C", "2a", 0.1505, 0.4585, 0.8938], ["C", "2a", 0.1432, 0.277, 0.6019], ["C", "2a", 0.1579, 0.8508, 0.5227], ["C", "2a", 0.2029, 0.6229, 1.0008], ["C", "2a", 0.2073, 0.9801, 0.231], ["C", "2a", 0.2062, 0.9487, 0.8254], ["C", "2a", 0.2857, 0.5059, 0.9677], ["C", "2a", 0.2998, 0.8475, 0.2276], ["C", "2a", 0.3046, 0.0733, 0.8251], ["C", "2a", 0.3146, 0.8592, 0.7695], ["C", "2a", 0.3817, 0.7379, 0.23], ["C", "2a", 0.3807, 0.52, 0.2884], ["C", "2a", 0.4794, 0.3951, 0.2874], ["C", "2a", 0.4857, 0.6105, 0.2315], ["H", "2a", 0.0245, 0.7785, 0.5512], ["H", "2a", 0.0575, 0.6005, 0.6944], ["H", "2a", 0.0794, 0.283, 0.015], ["H", "2a", 0.043, 0.9217, 0.869], ["H", "2a", 0.0926, 0.2543, 0.6673], ["H", "2a", 0.128, 0.1906, 0.5635], ["H", "2a", 0.1889, 0.4438, 0.7066], ["H", "2a", 0.1474, 0.9404, 0.5579], ["H", "2a", 0.2155, 0.3675, 0.8678], ["H", "2a", 0.2192, 0.5482, 0.3323], ["H", "2a", 0.2197, 0.1427, 0.8686], ["H", "2a", 0.2378, 0.7616, 0.7707], ["H", "2a", 0.3063, 0.6602, 0.0585], ["H", "2a", 0.3175, 0.1994, 0.1467], ["H", "2a", 0.3798, 0.8191, 0.5259], ["H", "2a", 0.3618, 0.3129, 0.6007], ["H", "2a", 0.3957, 0.0397, 0.2452], ["H", "2a", 0.3951, 0.3247, 0.3305], ["H", "2a", 0.4574, 0.4522, 0.9993], ["N", "2a", 0.0582, 0.8709, 0.4345], ["S", "2a", 0.3992, 0.0723, 0.4297]], "relaxed_in": "r²SCAN+rVV10", "starting_structure": "a measured one from the Crystallography Open Database"}, "values": {"band_gap_eV": 3.95, "gap_type": "indirect", "valence_top_at": "zone-boundary point k = (0.5, 0, −0.5)", "conduction_bottom_at": "Γ", "least_direct_gap_eV": 4.03, "least_direct_gap_at": "Γ", "band_gap_with_spin_orbit_eV": 3.95}, "ground_state": {"method": "r²SCAN+rVV10", "program": "dft", "energy_above_hull_meV_per_atom": 197, "band_gap_eV": 3.08, "magnetic_order": "none"}, "notes_on_the_results": {"notes": ["Spin–orbit coupling doesn't change the gap in r²SCAN on this structure, and so is taken not to change HSE06's."]}, "run_times": {"this_property": ["HSE06 single point with band energies (80 atoms, 8 k-points, bands at 4 k-points): 42 s on 32 vCPUs (Intel Xeon).", "r²SCAN single point, 2 runs (80 atoms): 12 s (16 k-points) and 63 s (60 k-points) on 16 vCPUs.", "r²SCAN single point with band energies, 2 runs (80 atoms, 16 k-points): 27 s (bands at 10 k-points) and 51 s (bands at 45 k-points) on 16 vCPUs (Intel Xeon).", "r²SCAN+SOC single point with band energies (80 atoms, 16 k-points, with a search for the band edges over many further k-points): 8.9 min on 16 vCPUs (Intel Xeon).", "Together these used 3.4 vCPU-hours.", "Of these, the runs added for a study of the band edges with spin–orbit coupling (methods run: r²SCAN, r²SCAN+SOC) used 3.1 vCPU-hours.", "A calculation may also rest on runs that weren't added for it."]}}